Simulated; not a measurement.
{"formula": "SrV3O7", "space_group": "Pnma", "property": "Raman spectrum", "method": {"name": "harmonic modes at Γ, from force constants by displacements in r²SCAN+U", "program": "The DFT code, with our own scripts for the modes and their symmetries", "known_error": "In our tests on 11 magnets with a gap, ten of them with a U, half of 62 measured Raman lines were met within 1.2%, and nine in ten within 3.8%."}, "notes": ["Only a few kinds of bond are examined in naming a mode's motion, so it may also stretch others.", "At third order the DFT code takes a magnet only in a GGA without a U, whose gap is usually far too narrow, and the response may then be several times too large.", "Scattering by magnons is left out.", "The remaining notes are on the crystal's structure and ground state.", "r²SCAN+U can choose the wrong magnetic order, or give one to a crystal that really has none.", "A U can give moments to a compound with one d electron that really has none, as it does the metal SrVO₃, and VO₂, whose ions really pair."], "values": {"lines_allowed_by_symmetry": 66, "strongest_line_cm-1": null, "strongest_line_percent_of_area": null, "strongest_line_efficiency_1e-9_per_cm_per_sr": null, "total_efficiency_1e-9_per_cm_per_sr": null, "lines": [{"frequency_cm-1": 41, "symmetry": "Ag", "kinetic_energy_and_motion": "V 40%, Sr 35%, O 25%"}, {"frequency_cm-1": 47, "symmetry": "B3g", "kinetic_energy_and_motion": "V 38%, Sr 31%, O 31%"}, {"frequency_cm-1": 81, "symmetry": "B2g", "kinetic_energy_and_motion": "Sr 76%"}, {"frequency_cm-1": 87, "symmetry": "B2g", "kinetic_energy_and_motion": "V 48%, O 41%"}, {"frequency_cm-1": 91, "symmetry": "B3g", "kinetic_energy_and_motion": "V 64%, O 36%"}, {"frequency_cm-1": 97, "symmetry": "B1g", "kinetic_energy_and_motion": "O 45%, Sr 40%"}, {"frequency_cm-1": 110, "symmetry": "Ag", "kinetic_energy_and_motion": "Sr 55%, V 25%, O 19%"}, {"frequency_cm-1": 118, "symmetry": "B1g", "kinetic_energy_and_motion": "V 46%, O 43%"}, {"frequency_cm-1": 120, "symmetry": "Ag", "kinetic_energy_and_motion": "Sr 57%, V 23%, O 20%"}, {"frequency_cm-1": 130, "symmetry": "B2g", "kinetic_energy_and_motion": "Sr 70%, V 19%"}, {"frequency_cm-1": 142, "symmetry": "B3g", "kinetic_energy_and_motion": "Sr 49%, O 39%"}, {"frequency_cm-1": 143, "symmetry": "B2g", "kinetic_energy_and_motion": "O 56%, V 24%, Sr 20%"}, {"frequency_cm-1": 146, "symmetry": "Ag", "kinetic_energy_and_motion": "O 38%, Sr 35%, V 27%"}, {"frequency_cm-1": 161, "symmetry": "Ag", "kinetic_energy_and_motion": "O 77%, V 16%"}, {"frequency_cm-1": 173, "symmetry": "B1g", "kinetic_energy_and_motion": "O 66%, Sr 23%"}, {"frequency_cm-1": 189, "symmetry": "B2g", "kinetic_energy_and_motion": "V 49%, O 39%"}, {"frequency_cm-1": 197, "symmetry": "B1g", "kinetic_energy_and_motion": "V 53%, O 40%"}, {"frequency_cm-1": 213, "symmetry": "B3g", "kinetic_energy_and_motion": "O 85%"}, {"frequency_cm-1": 214, "symmetry": "Ag", "kinetic_energy_and_motion": "V 53%, O 46%"}, {"frequency_cm-1": 222, "symmetry": "Ag", "kinetic_energy_and_motion": "O 91%"}, {"frequency_cm-1": 223, "symmetry": "B3g", "kinetic_energy_and_motion": "O 88%"}, {"frequency_cm-1": 224, "symmetry": "B2g", "kinetic_energy_and_motion": "O 83%, V 16%"}, {"frequency_cm-1": 235, "symmetry": "B1g", "kinetic_energy_and_motion": "O 83%, V 16%"}, {"frequency_cm-1": 258, "symmetry": "B1g", "kinetic_energy_and_motion": "O 49%, V 37%"}, {"frequency_cm-1": 265, "symmetry": "B2g", "kinetic_energy_and_motion": "O 64%, V 32%"}, {"frequency_cm-1": 270, "symmetry": "B2g", "kinetic_energy_and_motion": "O 57%, V 37%"}, {"frequency_cm-1": 273, "symmetry": "Ag", "kinetic_energy_and_motion": "V 54%, O 38%"}, {"frequency_cm-1": 281, "symmetry": "B3g", "kinetic_energy_and_motion": "O 78%, Sr 15%"}, {"frequency_cm-1": 298, "symmetry": "B3g", "kinetic_energy_and_motion": "O 89%"}, {"frequency_cm-1": 302, "symmetry": "B2g", "kinetic_energy_and_motion": "O 74%, V 26%"}, {"frequency_cm-1": 319, "symmetry": "B2g", "kinetic_energy_and_motion": "O 54%, V 46%"}, {"frequency_cm-1": 332, "symmetry": "B1g", "kinetic_energy_and_motion": "O 61%, V 37%"}, {"frequency_cm-1": 336, "symmetry": "Ag", "kinetic_energy_and_motion": "O 64%, V 36%"}, {"frequency_cm-1": 336, "symmetry": "B1g", "kinetic_energy_and_motion": "O 84%, V 16%"}, {"frequency_cm-1": 344, "symmetry": "B1g", "kinetic_energy_and_motion": "O 66%, V 34%"}, {"frequency_cm-1": 344, "symmetry": "Ag", "kinetic_energy_and_motion": "V 52%, O 48%"}, {"frequency_cm-1": 375, "symmetry": "Ag", "kinetic_energy_and_motion": "V 55%, O 45%"}, {"frequency_cm-1": 392, "symmetry": "B3g", "kinetic_energy_and_motion": "V 51%, O 49%"}, {"frequency_cm-1": 395, "symmetry": "B1g", "kinetic_energy_and_motion": "V 52%, O 48%"}, {"frequency_cm-1": 401, "symmetry": "B3g", "kinetic_energy_and_motion": "O 55%, V 45%"}, {"frequency_cm-1": 422, "symmetry": "Ag", "kinetic_energy_and_motion": "O 84%, V 16%"}, {"frequency_cm-1": 424, "symmetry": "B2g", "kinetic_energy_and_motion": "O 62%, V 38%"}, {"frequency_cm-1": 436, "symmetry": "B1g", "kinetic_energy_and_motion": "O 94%"}, {"frequency_cm-1": 449, "symmetry": "B3g", "kinetic_energy_and_motion": "O 86%"}, {"frequency_cm-1": 468, "symmetry": "B3g", "kinetic_energy_and_motion": "O 58%, V 41%"}, {"frequency_cm-1": 491, "symmetry": "Ag", "kinetic_energy_and_motion": "O 96%"}, {"frequency_cm-1": 492, "symmetry": "B2g", "kinetic_energy_and_motion": "O 81%, V 19%"}, {"frequency_cm-1": 516, "symmetry": "B1g", "kinetic_energy_and_motion": "O 71%, V 29%"}, {"frequency_cm-1": 516, "symmetry": "B2g", "kinetic_energy_and_motion": "O 61%, V 39%"}, {"frequency_cm-1": 540, "symmetry": "B3g", "kinetic_energy_and_motion": "O 82%, V 18%"}, {"frequency_cm-1": 545, "symmetry": "Ag", "kinetic_energy_and_motion": "O 69%, V 31%"}, {"frequency_cm-1": 557, "symmetry": "B3g", "kinetic_energy_and_motion": "O 57%, V 43%"}, {"frequency_cm-1": 561, "symmetry": "B1g", "kinetic_energy_and_motion": "O 92%"}, {"frequency_cm-1": 582, "symmetry": "B2g", "kinetic_energy_and_motion": "O 87%"}, {"frequency_cm-1": 583, "symmetry": "Ag", "kinetic_energy_and_motion": "O 94%"}, {"frequency_cm-1": 656, "symmetry": "B2g", "kinetic_energy_and_motion": "O 83%, V 16%"}, {"frequency_cm-1": 666, "symmetry": "B3g", "kinetic_energy_and_motion": "O 94%"}, {"frequency_cm-1": 692, "symmetry": "B2g", "kinetic_energy_and_motion": "O 83%, V 16%"}, {"frequency_cm-1": 694, "symmetry": "Ag", "kinetic_energy_and_motion": "O 95%"}, {"frequency_cm-1": 695, "symmetry": "B1g", "kinetic_energy_and_motion": "O 83%, V 16%"}, {"frequency_cm-1": 943, "symmetry": "Ag", "kinetic_energy_and_motion": "O 75%, V 25%; stretches V–O"}, {"frequency_cm-1": 963, "symmetry": "B2g", "kinetic_energy_and_motion": "O 75%, V 25%; stretches V–O"}, {"frequency_cm-1": 1000, "symmetry": "B3g", "kinetic_energy_and_motion": "O 74%, V 26%; stretches V–O"}, {"frequency_cm-1": 1002, "symmetry": "B1g", "kinetic_energy_and_motion": "O 75%, V 25%; stretches V–O"}, {"frequency_cm-1": 1020, "symmetry": "Ag", "kinetic_energy_and_motion": "O 74%, V 25%; stretches V–O"}, {"frequency_cm-1": 1033, "symmetry": "B2g", "kinetic_energy_and_motion": "O 73%, V 27%; stretches V–O"}], "optical_modes_by_where_symmetry_allows_them": {"Raman": "18Ag + 15B1g + 18B2g + 15B3g", "infrared": "17B1u + 14B2u + 17B3u", "neither Raman nor infrared": "15Au"}}, "structure": {"cell": {"a": 10.928, "b": 10.469, "c": 5.28}, "sites": [["Sr", "4c", 0.0726, 0.25, 0.2201], ["V", "4c", 0.2929, 0.25, 0.7257], ["V", "8d", 0.1897, 0.5178, 0.7308], ["O", "4c", 0.4414, 0.25, 0.7173], ["O", "8d", 0.0457, 0.5518, 0.7413], ["O", "8d", 0.2272, 0.1201, 0.4919], ["O", "8d", 0.2314, 0.1203, 0.9649]], "relaxed_in": "r²SCAN+U (U = 1 eV on V)", "starting_structure": "a calculated one from the Materials Project"}, "ground_state": {"method": "r²SCAN+U", "program": "dft", "energy_above_hull_meV_per_atom": 10, "magnetic_order": "antiferromagnetic"}, "notes_on_the_results": {"notes": ["The run for the Raman lines' strengths gave no result.", "A separate calculation of its harmonic spectrum, by frozen waves, found no imaginary mode at its own wavevectors."]}, "run_times": {"this_property": ["r²SCAN+U finite-difference Γ-point phonons with their ground state (44 atoms, 24 k-points, spin-polarised): 32 min on 16 vCPUs (AMD EPYC).", "PBEsol single point (44 atoms, 24 k-points, spin-polarised): 14 s on 16 vCPUs (AMD EPYC).", "PBEsol DFPT Raman tensors and χ⁽²⁾ with their ground state, stopped by an error (44 atoms, 45 k-points, spin-polarised): 27 min on 16 vCPUs (AMD EPYC).", "Together these used 16 vCPU-hours."]}}